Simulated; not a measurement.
{"formula": "ScNiIn", "space_group": "P-62m", "property": "orbital make-up of the electronic states", "method": {"name": "r²SCAN, with Löwdin's projections of the states", "program": "our DFT code", "known_error": "In our tests on 61 crystals, our DFT code and VASP agreed within 0.05 eV on a centre and 1 point on a share nine times in ten, but another choice of orbitals often changes a share by 10 to 60% of itself, and typically moves a centre by 0.1 eV, or by 0.3 for an early metal's d and 0.7 for a metal's p."}, "notes": ["Our DFT code projects the states on free atoms' orbitals, made orthogonal by Löwdin's method, and our own script averages over energy, so counts and shares are approximate.", "A shell's centre is the mean energy of the middle 80% of its filled states, over all its element's atoms, and its marks are the means around their 10% and 90% points. Its count includes its share of the bonds, so a formally empty shell has one too.", "Energies are from the Fermi level, and states are counted down to −12 eV, or −17 for Sc 3d, In 5s and In 5p. A shell may have gaps between its marks, so its centre is a mean and needn't be a level. Weight in a distant band can pull a mark far out, and the centre too.", "Densities of states are of both spins, and are converged to about 5%, except beside narrow peaks and in dips. Those at the Fermi level are averaged over about 0.1 eV, so beside a steep edge they take in its tail.", "The rest of the states lies in shells that aren't named, such as most elements' outer s, or in no orbital, as between the atoms. Most metals' empty p shells aren't projected on, so their neighbours' counts and shares take in part of that weight.", "The d shell of Sc is wide enough to take in part of the neighbours' states, so its weight in the filled states and at the Fermi level can be too high.", "These states are calculated without spin–orbit coupling, which would split In 5p."], "values": {"filled_shells": {"Sc 3d": {"electrons_per_atom": 1.9, "centre_eV": -1.75, "lower_mark_eV": -4.6, "upper_mark_eV": -0.2}, "Ni 3d": {"electrons_per_atom": 8.9, "centre_eV": -1.69, "lower_mark_eV": -2.5, "upper_mark_eV": -0.9}, "In 5s": {"electrons_per_atom": 1.2, "centre_eV": -6.0, "lower_mark_eV": -8.2, "upper_mark_eV": -2.4}, "In 5p": {"electrons_per_atom": 2.6, "centre_eV": -2.65, "lower_mark_eV": -6.0, "upper_mark_eV": -0.4}}, "states_at_the_fermi_level_per_eV_per_atom": 0.84, "mean_states_per_eV_per_atom_in_ranges_from_the_fermi_level": {"−1.5 to 0 eV": 0.99, "−0.3 to 0 eV": 0.77, "0 to 0.3 eV": 0.59, "0 to 1.5 eV": 0.5}, "shares_at_the_fermi_level_percent": {"Sc 3d": 41, "In 5p": 28, "Ni 3d": 19, "In 5s": 1, "the rest": 11}, "states_at_the_fermi_level_per_eV_per_atom_of_its_element": {"Sc 3d": 1.03, "Ni 3d": 0.49, "In 5s": 0.026, "In 5p": 0.69}}, "structure": {"cell": {"a": 7.323, "c": 3.418}, "sites": [["Sc", "3f", 0.4033, 0, 0], ["Ni", "1a", 0, 0, 0], ["Ni", "2d", "1/3", "2/3", 0.5], ["In", "3g", 0.7331, 0, 0.5]], "relaxed_in": "r²SCAN", "starting_structure": "a calculated one from the Alexandria database"}, "ground_state": {"method": "r²SCAN", "program": "our DFT code", "energy_above_hull_meV_per_atom": 14, "magnetic_order": "none"}, "notes_on_the_results": {"notes": ["Within 1.5 eV of the Fermi level the density of states, per eV and atom and averaged over about 0.1 eV, is highest (3.08) at the lower end of that range. Within 1.5 eV of the Fermi level it is lowest (0.26) at +0.70 eV.", "The remaining notes are on the crystal's structure and ground state.", "Another structure of this formula, one from Alexandria in space group Pmma, lies 14 meV per atom below the crystal."]}, "run_times": {"this_property": ["Our DFT code, r²SCAN single point with density of states (9 atoms, 360 k-points, 2,299-point k-mesh for the density of states): 26 s on 16 vCPUs (AMD EPYC)."]}}